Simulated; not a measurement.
{"material": "amorphous Zr₆₁Nb₃₉ oxide", "nominal_atomic_percent": {"Nb": 12.21, "O": 68.7, "Zr": 19.09}, "how_its_cells_were_made": "The learned potential PET-MAD-S 1.6 cooled 6 melts of about 99 atoms (starting temperature 3700 to 4100 K) at 82 to 91 K/ps, with its pressure corrected to DFT's, to 45% of their starting temperature, and then to 300 K in a few ps. VASP, in r²SCAN+rVV10 without spin, then relaxed each glass's atoms and volume at 0 K. Springs kept the hot anions from pairing. So fast a quench leaves more disorder than a real glass has, and the composition may really crystallise or unmix.", "cell": "Number 4 of 6. One cell's values scatter about the glass's.", "atoms_in_the_cell": {"Nb": 12, "O": 68, "Zr": 19}, "structure": {"method": "A learned potential's quench, last relaxed in r²SCAN+rVV10 by our DFT code.", "cubic_cell_side_angstrom": 10.646, "positions_angstrom": {"Nb": [[7.93, 8.25, 8.08], [7.69, 5.52, 10.17], [2.76, 6.18, 1.25], [5.59, 3.47, 8.1], [6.87, 0.83, 5.79], [8.03, 1.44, 1.1], [7.37, 5.56, 6.59], [2.63, 5.72, 5.15], [9.87, 10.43, 6.87], [4.78, 3.35, 4.46], [0.81, 3.35, 6.18], [1.47, 9.89, 1.44]], "O": [[2.57, 3.64, 4.85], [0.36, 10.12, 5.4], [8.78, 6.11, 5.32], [3.77, 7.95, 8.66], [6.01, 3.94, 3.04], [5.67, 10.23, 2.8], [6.09, 4.03, 9.91], [1.26, 3.44, 1.95], [4.42, 5.21, 4.64], [3.97, 7.71, 1.58], [4.16, 8.44, 4.75], [7.59, 10.38, 0.1], [6.66, 6.89, 9.34], [6.3, 1.86, 4.46], [4.13, 6.17, 10.36], [8.83, 8.59, 9.57], [1.81, 5.24, 10.35], [9.43, 8.43, 6.78], [7.97, 10.31, 7.64], [2.35, 6.45, 3.4], [8.5, 0.04, 5.16], [2.05, 8.71, 0.06], [0.97, 8.76, 3.14], [6.05, 9.09, 8.55], [10.08, 4.29, 7.16], [8.72, 6.39, 7.93], [4.92, 10.19, 10.59], [1.18, 7.48, 5.4], [1.78, 5.05, 6.97], [0.78, 6.37, 1.56], [3.97, 2.47, 0.39], [5.36, 10.42, 6.32], [2.72, 0.75, 5.01], [9.19, 8.15, 3.0], [9.32, 4.52, 9.95], [2.23, 0.83, 0.76], [2.66, 0.41, 8.78], [10.01, 1.72, 7.09], [0.57, 5.19, 4.95], [3.94, 2.26, 3.09], [2.0, 2.34, 7.28], [10.29, 9.74, 1.08], [9.16, 2.83, 1.38], [0.51, 2.75, 9.73], [6.24, 1.94, 1.32], [1.16, 7.2, 8.27], [4.65, 2.67, 6.27], [0.21, 10.06, 8.36], [6.51, 8.14, 1.18], [6.96, 5.17, 1.25], [4.87, 1.6, 8.59], [6.59, 6.96, 3.65], [7.58, 4.21, 8.05], [6.96, 1.96, 7.3], [6.99, 4.33, 5.21], [3.54, 6.66, 6.6], [6.59, 7.39, 6.61], [9.51, 5.23, 2.7], [2.88, 9.5, 6.78], [0.66, 0.6, 2.91], [3.67, 3.89, 8.72], [3.09, 10.01, 2.67], [5.45, 5.07, 7.19], [3.64, 4.78, 1.95], [8.79, 6.7, 0.45], [0.25, 2.49, 4.67], [8.39, 0.2, 2.46], [8.02, 1.85, 9.71]], "Zr": [[6.5, 0.39, 9.12], [1.79, 2.2, 3.36], [9.39, 2.92, 8.66], [2.89, 5.85, 8.61], [4.43, 0.64, 1.59], [9.82, 10.03, 3.59], [10.56, 6.43, 6.75], [10.59, 4.48, 0.97], [2.31, 9.42, 4.65], [1.93, 9.07, 8.7], [5.25, 3.85, 1.13], [0.13, 6.73, 3.47], [5.3, 8.33, 3.0], [2.49, 2.25, 9.64], [7.57, 5.32, 3.41], [4.71, 8.31, 6.79], [8.48, 8.66, 0.99], [3.48, 0.93, 6.89], [5.12, 8.07, 10.34]]}}, "density": {"method": "The volume that VASP's r²SCAN+rVV10 gave after the learned potential's quench.", "known_error": "It was 4% from the measured density (root mean square) in 45 oxide glasses and dense films.", "g_per_cm3": 5.42}, "thermal_conductivity": {"method": "Calculated by the harmonic theory of Allen and Feldman, in r²SCAN+rVV10 without spin, by our plane-wave PAW DFT code. That relaxed the cell's atoms again at its volume, to 0.003 eV/Å, and found its force constants by perturbation theory, at 500 eV and Γ. They were interpolated to 4×4×4 wavevectors, with the long-ranged forces of the Born charges. A mode's diffusivity sums its couplings to the others by the heat flux, and we gave that sum's delta function a Gaussian's standard deviation of 1.2 meV, which is four spacings of the lower half of the modes. The modes have Bose–Einstein statistics, and the structure is frozen at every temperature. Anharmonicity, the long free paths of sound waves, any electrons' heat and a film's interfaces are left out.", "known_error": "It usually reads low, and it failed its check on films. For about 55 bulk oxide glasses at room temperature, it gave a median 0.8 of the measured value, and 0.65 to 1.1 for eight in ten. About a quarter of those were measured as diffusivities, which we multiplied by our own heat capacities. For 19 oxide and nitride films the median was 0.8 too, but that range was 0.5 to 1.6, and it predicted the changes between one laboratory's films no better than assuming none. In–Zn and In–Ga–Zn oxides read 0.45 to 0.75, and no oxide of Hf or Zr could be checked. Other temperatures are nearly unchecked, and the cold values can be much lower still, as Si₃N₄'s was at 100 K.", "at_300_k_w_per_m_k": 1.06, "along_x_y_and_z_at_300_k_w_per_m_k": [1.05, 1.04, 1.08], "by_temperature_w_per_m_k": {"100 K": 0.499, "150 K": 0.713, "200 K": 0.868, "250 K": 0.978, "300 K": 1.06, "400 K": 1.15, "500 K": 1.21, "600 K": 1.24}}, "dielectric_response": {"method": "Perturbation theory in r²SCAN+rVV10 by our DFT code, on a shifted 2×2×2 mesh, with the ions' part from the harmonic modes at Γ. One soft mode can dominate that part in a cell.", "known_error": "These weren't themselves checked against measurements. In 356 oxide cells both constants were a median 2% above those of a method in VASP, whose static constant erred by about 25% against measured oxides. That one was 1.6 to 1.8 times too high for five of nine films with much La or Zr, and only 0.4 to 0.6 of the four highest measured constants, those of Nb₂O₅, SrTa₂O₆, LaLuO₃ and a bismuth borate.", "electronic_dielectric_constant": 5.04, "static_dielectric_constant": 27.7, "mean_born_charges_e": {"Nb": 5.82, "O": -2.57, "Zr": 5.51}}, "run_times": ["r²SCAN+rVV10 relaxation, perturbation theory with a field and Allen–Feldman sums in our DFT code (99 atoms): 521 s on 16 vCPUs (AMD EPYC)."]}